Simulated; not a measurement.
{"formula": "La2RhAu2", "space_group": "C2/m", "property": "relaxed structure and formation energy", "method": {"name": "r²SCAN", "program": "dft", "known_error": "On alloys and other crystals with few anions or none in our tests, it missed measured formation enthalpies by 0.05 eV per atom and volumes by 1.5% on average. Its competing phases and elements may have used any of our builds. Put on one zero, their energies agreed within 0.13 meV per atom in nine of ten, but about one magnetic run in fifty ended in another state."}, "notes": ["The values with spin–orbit coupling rest on a further run, with no atom moved. All the others leave it out.", "The hull is built from a list of measured and predicted phases of these elements, in the same method. Most of those were relaxed by a learned potential and then loosely by DFT, which in a few left the potential's cell as it was.", "In our tests the cohesive energies of 22 transition metals missed by 0.4 eV per atom on average, and a compound carries its elements' errors in proportion.", "The states at the Fermi level are averaged over about 0.1 eV.", "A label such as La1 counts that element's sites, in the structure's order.", "The formation energy is relative to double hcp La, fcc Rh and fcc Au.", "Our list of phases has no other structure of this formula, so none was compared."], "structure": {"cell": {"a": 11.33, "b": 4.038, "c": 11.889, "beta": 113.66}, "sites": [["La", "4i", 0.0516, 0, 0.3542], ["La", "4i", 0.1923, 0, 0.1187], ["Rh", "4i", 0.2981, 0, 0.7033], ["Au", "4i", 0.3681, 0, 0.4204], ["Au", "4i", 0.4604, 0, 0.1076]], "relaxed_in": "r²SCAN", "before_relaxation": {"source": "a calculated one from the Alexandria database", "space_group": "C2/m", "cell": {"a": 11.305, "b": 4.05, "c": 11.944, "beta": 112.94}, "sites": [["La", "4i", 0.043, 0, 0.351], ["La", "4i", 0.191, 0, 0.1202], ["Rh", "4i", 0.3013, 0, 0.7022], ["Au", "4i", 0.3648, 0, 0.4256], ["Au", "4i", 0.4577, 0, 0.106]]}}, "values": {"formation_energy_eV_per_atom": -0.851, "energy_above_hull_meV_per_atom": 4, "cohesive_energy_eV_per_atom": 4.88, "band_gap_eV": 0.0, "states_at_fermi_level_per_eV_per_atom": 0.61, "unenhanced_sommerfeld_coefficient_mJ_per_K2_per_mol_of_atoms": 1.44, "density_g_per_cm3": 10.33, "volume_Å3_per_atom": 24.92, "magnetic_order": "none", "formation_energy_with_spin_orbit_eV_per_atom": -0.861, "band_gap_with_spin_orbit_eV": 0.0, "states_at_fermi_level_with_spin_orbit_per_eV_per_atom": 0.61, "dimensions_of_bonding": 3, "is_polar": false, "nearest_neighbours_Å": {"Rh–Au": 2.75, "La–Rh": 2.89}, "neighbours": {"La1": "3 Rh (2 at 2.89 and 1 at 3.74 Å), 7 Au at 3.18 to 3.36 Å and 1 La at 3.74 Å", "La2": "2 Rh at 2.89 Å, 6 Au at 3.09 to 3.33 Å and 6 La at 3.74 to 4.13 Å", "Rh": "3 Au (2 at 2.75 and 1 at 2.76 Å) and 5 La (4 at 2.89 and 1 at 3.74 Å)", "Au1": "2 Rh at 2.75 Å, 1 Au at 2.82 Å and 6 La at 3.18 to 3.35 Å", "Au2": "1 Rh at 2.76 Å, 1 Au at 3.03 Å and 7 La at 3.09 to 3.36 Å"}, "lowest_mixture_of_other_formulas": [{"formula": "LaAu2", "space_group": "P6/mmm", "share_of_atoms": 0.6, "formation_energy_eV_per_atom": -0.885, "structure_is_by_analogy": true}, {"formula": "LaRh", "space_group": "P6_3/mmc", "share_of_atoms": 0.4, "formation_energy_eV_per_atom": -0.812, "structure_is_from": "Alexandria"}], "energy_above_that_mixture_meV_per_atom": 4}, "notes_on_the_results": {"notes": ["DFT reaches this structure both by itself and after a learned potential has taken the relaxation's first steps. No distortion of lower symmetry was looked for, except any that an order of spins or orbitals brings, so the crystal may be unstable against one.", "The relaxed crystal is itself among the listed phases, one from Alexandria.", "No lower state came from starting with parallel or opposed spins."]}, "run_times": {"relaxation_and_ground_state": ["The learned potential PET-MAD, first guess at the structure, which DFT may not use (10 atoms): 18 s on 4 vCPUs (AMD EPYC).", "r²SCAN single point, 5 runs (10 atoms): from 16 s (144 k-points, light settings) to 40 s (36 k-points, spin-polarised) on 4 vCPUs (Intel Xeon), summing to 2.4 min.", "r²SCAN single point, 9 runs: from 12 s (10 atoms, 144 k-points, spin-polarised, light settings) to 71 s (20 atoms, 90 k-points, spin-polarised, light settings) on 16 vCPUs (Intel Xeon), summing to 3.8 min.", "r²SCAN relaxation, 3 runs (10 atoms): from 15 s (100 k-points, 4 steps) to 31 s (180 k-points, 6 steps) on 16 vCPUs (Intel Xeon), summing to 73 s.", "r²SCAN single point with band energies (10 atoms, 180 k-points, bands at 294 k-points): 13 s on 16 vCPUs (AMD EPYC).", "r²SCAN single point with density of states (10 atoms, 100 k-points, 800-point k-mesh for the density of states): 20 s on 16 vCPUs (Intel Xeon).", "r²SCAN+SOC single point with density of states (10 atoms, 100 k-points, 800-point k-mesh for the density of states): 99 s on 16 vCPUs (Intel Xeon).", "Together these used 2.1 vCPU-hours."]}}